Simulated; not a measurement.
{"material": "amorphous SiO₂/largely crystalline HfO₂ with an oxide layer of 75% Mg and 25% La", "family": "dipole layers between amorphous silica and largely crystalline hafnia", "design": {"dopant": "La", "codopant": "Mg", "share": 75}, "added_cations_1e14_per_cm2": {"La": 1.81, "Mg": 5.44}, "method": "Learned potentials made this structure. NEP89 quenched the two films, and PET-MAD relaxed them, and then, with every mass set to 25 u, melted the middle of the stack at 5000 K, held it at 3200 K for 4.5 ps, cooled it to 1400 K in 9 ps and then to 100 K, and relaxed it. r²SCAN at 500 eV (PAW, Γ point, dipole correction) then relaxed it for up to 12 steps, towards 0.12 eV/Å. Atoms tagged 0 stayed where the potentials put them, and those tagged 2 moved as one body. The undoped stacks' and crystalline oxides' values were calculated beforehand in the DFT code, with the same PAW files. A threshold shift is the vacuum step of a blank, which is the same stack with a layer of HfO₂, less this stack's.", "check_against_measurements": "This method missed its check: for six elements, differences between mean shifts were 0.32 V off, where 0.25 was allowed and predicting no change gives 0.44. That supports a large change's direction, and not its size. The other quantities are unchecked.", "limits": "There is no silicon channel, gate metal or fixed charge, and the layer was put at the interface by hand. The potentials have no explicit long-range electrostatics. PET-MAD's energies favour large dipoles more than r²SCAN's do, so it probably exaggerates differences between layers. The slab's free faces can set its gap. The melt's height is fixed by an assumed volume for each oxide, which the added thickness mostly repeats.", "note": "This is one small glass. Its step scatters from glass to glass by 0.6 to 1.2 V, depending on the layer, so only the mean of many is a prediction. A state's shares are as the DFT code divides it among the atoms, and another division would give other shares.", "zero_of_the_shifts": "The blank only adds HfO₂ to HfO₂, which should shift nothing, yet its vacuum step lies 0.26 ± 0.05 V from that of the stack with no layer, for an unknown cause. So the zero of these shifts is unsure by about that much, and those from the blank were mostly more negative than the measured ones.", "threshold_shift_of_all_cells_V": {"mean": -0.414, "standard_error": 0.083, "cells": 127, "mean_from_the_stack_with_no_layer": -0.152}, "r2SCAN": {"vacuum_step_hafnia_less_silica_eV": -0.614, "slab_gap_eV": 4.454, "highest_filled_state_shares": {"O": 0.96, "Si": 0.0, "Hf": 0.04, "Mg": 0.01, "La": 0.0}, "lowest_empty_state_shares": {"O": 0.39, "Si": 0.0, "Hf": 0.61, "Mg": 0.0, "La": 0.0}, "threshold_shift_V": -1.013, "largest_force_left_eV_per_angstrom": 0.117, "dopants": {"La": {"effective_coordination_number": 4.73, "oxygen_bond_angstrom": 2.398, "share_of_its_oxygens_on_Si": 0.4, "share_of_its_oxygens_on_Hf": 0.7}, "Mg": {"effective_coordination_number": 4.31, "oxygen_bond_angstrom": 2.022, "share_of_its_oxygens_on_Si": 0.52, "share_of_its_oxygens_on_Hf": 0.57}}, "Si_O_Si_bridges": 42, "oxygens_on_one_Si": 12, "O_O_bonds": 0}, "structure_from_the_learned_potentials": {"cell_angstrom": [10.5, 10.5, 29.0], "elements": "O O O Si O Si Si Si O O O O O O Si O Si Si O O O O O O Si O Si O O Si Si Si O Si O O O Si Si O O O O O O O O Si O O O Si O Si O O O O O O Si O Si O Si O Si O Si O Si O O O O O O O Hf O O O O O O Hf Hf Hf O Hf O Hf O O Hf O O O O O O O O O O Hf O O Hf O O O O Hf O Hf Hf O O O O Hf O Hf O O Hf O O O Hf Hf O O Hf Hf Hf Hf O Hf Hf O O Hf Mg La O O O Mg O Mg Mg Mg O La O O O O Mg", "tags": "10100011111111100111100011000101010111110011101110101110000000100111000011211211212212221111122212121121122211221111222221211221111121222221222111111111111111111", "positions_angstrom": [[6.593, 4.64, 11.736], [4.009, 0.845, 6.092], [0.933, 0.851, 14.694], [4.506, 9.771, 6.207], [3.148, 3.468, 6.559], [2.521, 4.906, 7.156], [3.173, 4.877, 10.126], [9.339, 2.941, 9.541], [5.507, 0.037, 12.556], [3.312, 0.455, 13.802], [7.738, 2.636, 13.144], [8.284, 6.569, 12.55], [1.809, 4.748, 11.062], [0.053, 4.233, 12.743], [4.881, 0.965, 13.753], [4.399, 2.02, 8.452], [7.486, 9.611, 6.398], [4.577, 2.148, 10.059], [4.621, 7.419, 15.748], [3.853, 0.831, 10.693], [8.526, 9.254, 12.958], [7.993, 0.663, 6.257], [10.472, 0.589, 6.642], [8.596, 8.468, 5.984], [4.857, 10.14, 11.138], [6.047, 7.255, 11.733], [9.773, 7.464, 6.54], [3.448, 8.718, 5.496], [9.188, 4.302, 8.669], [1.796, 0.817, 13.318], [3.411, 1.947, 7.155], [6.744, 6.042, 12.536], [0.634, 7.739, 5.65], [1.403, 8.464, 12.045], [2.069, 1.305, 7.813], [2.477, 7.685, 12.944], [1.667, 2.186, 12.418], [9.023, 7.982, 12.144], [0.917, 3.43, 11.641], [8.378, 3.022, 10.769], [2.666, 6.396, 6.448], [0.243, 10.16, 9.037], [1.259, 8.217, 10.419], [1.265, 10.057, 12.392], [0.074, 7.596, 12.595], [9.349, 5.873, 6.467], [6.034, 9.951, 10.047], [1.664, 5.501, 15.871], [9.179, 8.348, 10.529], [8.902, 1.745, 8.535], [8.161, 5.009, 15.372], [9.834, 4.478, 7.181], [3.921, 6.111, 10.807], [7.101, 3.097, 11.716], [0.3, 2.808, 10.263], [1.863, 9.152, 7.336], [10.144, 7.732, 8.117], [6.03, 9.548, 5.626], [9.42, 3.087, 6.376], [0.948, 4.583, 7.33], [9.185, 1.55, 6.935], [3.348, 5.159, 8.513], [4.905, 7.347, 10.63], [7.209, 9.273, 7.961], [2.166, 7.961, 6.222], [6.008, 2.244, 10.827], [10.43, 8.601, 9.496], [5.832, 0.57, 15.025], [1.078, 0.036, 7.697], [4.611, 9.432, 7.805], [5.838, 8.989, 8.759], [5.655, 7.423, 9.148], [9.083, 2.465, 15.836], [0.326, 4.57, 15.694], [1.564, 4.32, 23.452], [5.15, 4.378, 15.994], [0.351, 0.824, 19.925], [4.003, 0.81, 23.502], [9.43, 1.174, 17.457], [10.307, 5.936, 17.899], [1.599, 2.573, 21.495], [4.871, 2.572, 13.776], [1.563, 0.819, 23.448], [6.816, 7.814, 23.453], [8.695, 2.968, 18.428], [5.441, 4.314, 21.979], [0.192, 4.316, 21.976], [8.109, 6.063, 23.076], [0.595, 4.269, 19.824], [6.932, 2.381, 19.349], [5.732, 0.818, 19.931], [1.319, 6.099, 19.164], [5.678, 9.473, 17.681], [4.006, 4.312, 23.503], [5.44, 0.812, 21.98], [9.254, 0.815, 23.504], [3.19, 3.586, 19.255], [1.601, 9.564, 21.494], [5.193, 6.222, 17.941], [9.256, 4.314, 23.502], [3.484, 2.203, 16.442], [0.279, 9.947, 17.63], [9.572, 2.567, 21.686], [7.965, 7.965, 18.967], [5.518, 7.891, 19.87], [8.107, 9.562, 23.078], [9.577, 9.568, 21.689], [4.324, 2.562, 21.689], [6.757, 9.581, 19.382], [2.605, 7.874, 18.801], [6.851, 6.065, 21.493], [9.575, 6.065, 21.683], [0.326, 7.798, 19.826], [4.485, 4.211, 17.95], [3.013, 9.424, 16.375], [9.209, 4.375, 17.002], [8.106, 2.564, 23.079], [4.326, 9.561, 21.686], [6.852, 9.559, 21.495], [6.815, 4.316, 23.449], [1.565, 7.813, 23.446], [2.214, 0.805, 16.619], [1.602, 6.061, 21.49], [6.432, 6.075, 15.938], [7.438, 7.797, 15.908], [4.326, 6.062, 21.686], [0.19, 0.818, 21.979], [5.821, 2.642, 17.776], [5.909, 4.336, 19.73], [7.634, 5.538, 17.71], [1.386, 9.59, 19.324], [1.579, 2.483, 19.369], [9.257, 7.812, 23.499], [8.035, 0.572, 18.834], [0.192, 7.814, 21.974], [5.444, 7.812, 21.979], [2.856, 6.062, 23.075], [2.856, 2.564, 23.077], [4.005, 7.812, 23.503], [6.742, 6.318, 19.342], [2.857, 9.561, 23.077], [6.849, 2.563, 21.496], [6.812, 0.813, 23.449], [4.187, 8.162, 17.548], [4.376, 4.446, 14.207], [8.814, 0.685, 14.081], [4.075, 8.718, 10.98], [2.46, 5.343, 17.335], [5.946, 5.788, 13.906], [1.285, 5.926, 13.138], [1.254, 7.074, 15.623], [6.632, 9.56, 15.979], [2.896, 8.002, 14.88], [5.364, 2.351, 15.9], [0.769, 2.144, 17.518], [9.461, 7.979, 17.016], [2.58, 5.176, 14.516], [8.518, 10.313, 16.173], [2.611, 0.58, 18.664], [3.834, 3.483, 10.513], [9.237, 3.892, 14.188]]}, "structure_after_r2SCAN": {"cell_angstrom": [10.5, 10.5, 29.0], "elements": "O O O Si O Si Si Si O O O O O O Si O Si Si O O O O O O Si O Si O O Si Si Si O Si O O O Si Si O O O O O O O O Si O O O Si O Si O O O O O O Si O Si O Si O Si O Si O Si O O O O O O O Hf O O O O O O Hf Hf Hf O Hf O Hf O O Hf O O O O O O O O O O Hf O O Hf O O O O Hf O Hf Hf O O O O Hf O Hf O O Hf O O O Hf Hf O O Hf Hf Hf Hf O Hf Hf O O Hf Mg La O O O Mg O Mg Mg Mg O La O O O O Mg", "tags": "10100011111111100111100011000101010111110011101110101110000000100111000011211211212212221111122212121121122211221111222221211221111121222221222111111111111111111", "positions_angstrom": [[6.509, 4.687, 11.528], [4.009, 0.845, 6.092], [0.657, 0.747, 14.548], [4.506, 9.771, 6.207], [3.148, 3.468, 6.559], [2.521, 4.906, 7.156], [3.107, 4.867, 10.122], [9.304, 2.942, 9.536], [5.321, -0.055, 12.503], [3.076, 0.36, 13.705], [7.552, 2.715, 13.086], [8.147, 6.55, 12.486], [1.725, 4.747, 11.02], [-0.116, 4.243, 12.634], [4.63, 0.882, 13.644], [4.399, 2.02, 8.452], [7.486, 9.611, 6.398], [4.498, 2.141, 10.054], [4.291, 7.278, 15.62], [3.75, 0.821, 10.636], [8.321, 9.222, 12.872], [7.993, 0.663, 6.257], [10.472, 0.589, 6.642], [8.596, 8.468, 5.984], [4.726, 10.104, 11.055], [5.916, 7.305, 11.747], [9.773, 7.464, 6.54], [3.448, 8.718, 5.496], [9.188, 4.302, 8.669], [1.576, 0.763, 13.21], [3.411, 1.947, 7.155], [6.603, 6.024, 12.453], [0.634, 7.739, 5.65], [1.265, 8.429, 11.966], [2.069, 1.305, 7.813], [2.324, 7.632, 12.85], [1.526, 2.18, 12.39], [8.867, 7.974, 12.072], [0.822, 3.44, 11.606], [8.318, 2.996, 10.74], [2.666, 6.396, 6.448], [0.243, 10.16, 9.037], [1.167, 8.129, 10.357], [1.11, 10.031, 12.223], [-0.086, 7.612, 12.53], [9.349, 5.873, 6.467], [5.972, 9.96, 10.038], [1.347, 5.311, 15.695], [9.077, 8.364, 10.465], [8.902, 1.745, 8.535], [7.913, 4.935, 15.267], [9.834, 4.478, 7.181], [3.872, 6.086, 10.795], [7.001, 3.142, 11.626], [0.264, 2.786, 10.22], [1.863, 9.152, 7.336], [10.144, 7.732, 8.117], [6.03, 9.548, 5.626], [9.42, 3.087, 6.376], [0.948, 4.583, 7.33], [9.185, 1.55, 6.935], [3.348, 5.159, 8.513], [4.826, 7.339, 10.588], [7.209, 9.273, 7.961], [2.166, 7.961, 6.222], [5.933, 2.229, 10.789], [10.364, 8.61, 9.479], [5.554, 0.506, 14.933], [1.078, 0.036, 7.697], [4.611, 9.432, 7.805], [5.838, 8.989, 8.759], [5.655, 7.423, 9.148], [8.741, 2.329, 15.75], [0.025, 4.355, 15.567], [1.104, 4.179, 23.256], [4.817, 4.265, 15.832], [-0.106, 0.683, 19.709], [3.543, 0.67, 23.306], [9.065, 1.009, 17.377], [9.959, 5.817, 17.694], [1.139, 2.432, 21.299], [4.62, 2.481, 13.615], [1.103, 0.679, 23.252], [6.356, 7.674, 23.257], [8.315, 2.81, 18.311], [4.981, 4.173, 21.783], [-0.267, 4.176, 21.78], [7.649, 5.922, 22.88], [0.161, 4.132, 19.622], [6.529, 2.231, 19.189], [5.295, 0.678, 19.737], [0.93, 5.968, 18.993], [5.292, 9.341, 17.497], [3.546, 4.172, 23.307], [4.98, 0.671, 21.784], [8.794, 0.675, 23.308], [2.773, 3.472, 19.074], [1.141, 9.424, 21.298], [4.831, 6.08, 17.774], [8.797, 4.174, 23.306], [3.144, 2.076, 16.302], [-0.098, 9.784, 17.445], [9.112, 2.427, 21.49], [7.539, 7.825, 18.79], [5.07, 7.76, 19.664], [7.647, 9.422, 22.882], [9.117, 9.427, 21.493], [3.864, 2.422, 21.493], [6.342, 9.449, 19.202], [2.198, 7.73, 18.631], [6.391, 5.925, 21.297], [9.115, 5.924, 21.487], [-0.094, 7.658, 19.628], [4.104, 4.073, 17.794], [2.638, 9.274, 16.256], [8.873, 4.216, 16.904], [7.646, 2.424, 22.883], [3.866, 9.421, 21.49], [6.392, 9.418, 21.3], [6.356, 4.176, 23.253], [1.105, 7.673, 23.25], [1.877, 0.679, 16.47], [1.142, 5.921, 21.294], [6.122, 5.92, 15.809], [7.078, 7.664, 15.748], [3.866, 5.922, 21.49], [-0.27, 0.678, 21.783], [5.457, 2.526, 17.613], [5.464, 4.196, 19.563], [7.265, 5.349, 17.594], [0.979, 9.438, 19.147], [1.177, 2.351, 19.2], [8.797, 7.672, 23.303], [7.624, 0.427, 18.705], [-0.267, 7.673, 21.778], [4.984, 7.671, 21.783], [2.397, 5.921, 22.879], [2.396, 2.424, 22.882], [3.546, 7.671, 23.307], [6.342, 6.188, 19.175], [2.397, 9.42, 22.881], [6.389, 2.422, 21.3], [6.353, 0.673, 23.253], [3.833, 7.999, 17.424], [4.104, 4.346, 14.027], [8.453, 0.67, 14.016], [3.947, 8.696, 10.839], [2.114, 5.234, 17.17], [5.739, 5.655, 13.759], [1.032, 5.941, 13.104], [0.904, 6.861, 15.335], [6.273, 9.418, 15.822], [2.596, 7.881, 14.786], [5.031, 2.263, 15.757], [0.406, 1.995, 17.346], [9.106, 7.829, 16.802], [2.295, 4.991, 14.368], [8.155, 10.185, 16.053], [2.206, 0.443, 18.527], [3.734, 3.46, 10.512], [9.078, 3.867, 14.105]]}, "run_times": ["melt and quench of 2 cells with the learned potential PET-MAD, 64 runs (161 atoms): 1,964 to 5,217 s each on 4 vCPUs (AMD EPYC, Intel Xeon).", "r²SCAN relaxation, 127 runs (161 atoms): 102 to 968 s each on 16 vCPUs (AMD EPYC, Intel Xeon).", "HSE06 single point, 4 runs (161 atoms): 380 to 702 s each on 16 vCPUs (AMD EPYC, Intel Xeon)."]}